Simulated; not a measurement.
{"formula": "BaCaZnF6", "space_group": "Imma", "property": "band gap", "method": {"name": "HSE06, without phonons or spin–orbit coupling, but for the values that name the coupling", "program": "dft"}, "notes": ["Coordinates of k are in the reciprocal axes of the conventional cell."], "structure": {"cell": {"a": 7.146, "b": 7.309, "c": 10.106}, "sites": [["Ba", "4e", 0, 0.25, 0.5859], ["Ca", "4a", 0, 0, 0], ["Zn", "4c", 0.25, 0.25, 0.25], ["F", "4e", 0, 0.25, 0.1511], ["F", "4e", 0, 0.25, 0.8663], ["F", "16j", 0.201, 0.0568, 0.3845]], "relaxed_in": "r²SCAN", "starting_structure": "a calculated one from the Alexandria database"}, "values": {"band_gap_eV": 7.14, "gap_type": "indirect, but nearly direct", "valence_top_at": "zone-boundary point k = (0, 0, 1)", "conduction_bottom_at": "Γ", "least_direct_gap_eV": 7.16, "least_direct_gap_at": "Γ", "band_gap_with_spin_orbit_eV": 7.14}, "ground_state": {"method": "r²SCAN", "program": "dft", "energy_above_hull_meV_per_atom": 61, "band_gap_eV": 5.53, "magnetic_order": "none"}, "notes_on_the_results": {"notes": ["Spin–orbit coupling doesn't change the gap in r²SCAN on this structure, and so is taken not to change HSE06's."], "on_the_method": {"known_error": "In our tests on 19 halides to which it gave over 6 eV, HSE06 was 2 eV narrower than the measured gap on average."}}, "run_times": {"this_property": ["HSE06 single point with band energies (18 atoms, 3×3×3 k-mesh, bands at 5 k-points): 38 s on 16 vCPUs (AMD EPYC).", "r²SCAN+SOC single point with band energies (18 atoms, 48 k-points, with a search for the band edges over many further k-points): 28 s on 16 vCPUs (AMD EPYC).", "Together these used 18 vCPU-minutes.", "Of these, the runs added for a study of the band edges with spin–orbit coupling (methods run: r²SCAN+SOC) used 7.5 vCPU-minutes.", "A calculation may also rest on runs that weren't added for it."]}}